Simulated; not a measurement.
{"fragment": "CH3NC", "formula": "C2H3N", "face": "IrAl(110)", "about": "Part of a network of reactions for the thermal atomic layer deposition of IrAl on itself. The slab was cut from the crystal at rev-vdW-DF2's lattice (a = 3.006 Å), and is 6.5 Å thick, with its lowest 50% of atoms held and Al and Ir outermost. In rev-vdW-DF2 it had the lowest surface energy, by only 1 to 3%, of 8 endings of 5 low-index faces that aren't polar, each in its smallest cell, at chemical potentials midway between those of the film's equilibria with its two neighbouring solids. In rev-vdW-DF2's tests of this slab with Cl, CO and an adatom, a finer k-mesh than the energies' moved an energy of adsorption by up to 0.04 eV (2.2%), a wider cell (where the site was the same) by 0.02 eV (1.0%), and more held layers by 0.08 eV (4.1%), where the percentages are of those energies' mean size.", "method": "Plane-wave PAW DFT. rev-vdW-DF2 made the structures and vibrations, from starts that learned potentials proposed, and r²SCAN+rVV10, optB88-vdW and RPBE are single points on those structures. optB88-vdW is close kin to rev-vdW-DF2, so their agreement shows little, and RPBE has no dispersion, so it binds large fragments too weakly. A star marks what is adsorbed. Each fragment is alone in its cell on a clean face, where a film that grows is crowded and rough. Energies are electronic, with no zero-point energy unless they say so. The slab is Al32Ir32, with its lowest 32 atoms held, in a cell of 1.02 nm² by 25 Å, with a dipole correction. Its k-mesh is 2×2 shifted for structures and 3×3 for energies, which are extrapolated from a Gaussian smearing of 0.2 eV. Each energy had a search for lower electronic states. rev-vdW-DF2's also tested for a magnet, and the other methods have spin only where it found one. Free molecules and solids were relaxed in rev-vdW-DF2 too, in cells and meshes of their own, and each method has one cutoff for them and the slab. Atoms count as bonded within 1.22 times the sum of their covalent radii plus 0.1 Å, and hollows of different stacking aren't told apart. Wavenumbers are with the slab held still, so by the reduced mass the stretch of a bond to one of its atoms is too low, by up to about half where that atom is much the lighter.", "search": "The learned potential PET-MAD relaxed 112 starts, which were made by docking it at random sites. It then tried 64 changes to the lowest. Another learned potential relaxed 144 more starts. DFT relaxed 5 of the proposed structures.", "known_errors": ["Against 9 binding energies of H, O and small molecules on Ru, Rh and Ir, derived from measurements, the mean absolute error was 0.33 eV (29% of the mean size) in rev-vdW-DF2, 0.49 (43%) in r²SCAN+rVV10, 0.33 (29%) in optB88-vdW and 0.29 (25%) in RPBE. In rev-vdW-DF2, all of them were too strong. RPBE's error is mostly that of NH₃ and two alkanes, which it binds too weakly or not at all. In rev-vdW-DF2, 7 differences between them of over 0.2 eV (0.61 on average) were 25% off, and 100% had the right sign. So rev-vdW-DF2 missed our pass mark (0.2 eV and 25%, with differences under 50% off and 85% right in sign). Trends between faces are barely tested. No measured case had a halogen, a precursor or a large ligand, or was on Mo or a compound.", "A random 75 early fragments were searched again, about three times as hard and from another seed. In rev-vdW-DF2 that found a state over 0.1 eV lower (3% of a mean formation energy) in 6 of them, by at most 0.8 eV. The larger ones among them had had about 50 to 65 starts on PET-MAD, where later ones have 112."], "formation_energy_eV": {"reaction": "2 CH4(g) + NH3(g) → CH3NC* + 4 H2(g)", "rev-vdW-DF2": 2.14, "r²SCAN+rVV10": 2.4, "optB88-vdW": 2.11, "RPBE": 2.72, "range": "0.61 eV, 26% of their mean size (0.29 eV without RPBE)", "signs": "agree"}, "in_rev-vdW-DF2": {"bonded": "C to 1 Ir", "bonds_to_the_slab_Å": {"C1–Ir(s)": [1.91]}, "own_bonds_Å": {"C1–N2": 1.18, "N2–C3": 1.41, "C3–H4": 1.1, "C3–H5": 1.1, "C3–H6": 1.1}, "bader_charge_e": -0.03, "bader_charges_e": {"C1": 0.78, "N2": -1.43, "C3": 0.46, "H4": 0.05, "H5": 0.05, "H6": 0.05}, "work_function_eV": {"clean": 5.22, "with_it": 3.96}, "d_band_centre_of_the_bonded_atoms_when_clean_eV": -1.69, "largest_move_of_a_slab_atom_Å": 0.19, "wavenumbers_cm-1": "34i 37 49 62 100 351 371 392 1023 1101 1107 1404 1435 1437 2167 2939 3005 3008", "poses_and_their_eV_above_it_on_the_structures_mesh": [["C to 1 Ir", 0.0], ["C to 2 Ir", 0.4]], "structure_Å": "C1 0.00 0.00 1.85; N2 0.01 0.00 3.03; C3 0.11 -0.07 4.43; H4 1.12 -0.41 4.72; H5 -0.06 0.93 4.87; H6 -0.63 -0.77 4.83; Ir(s) -0.02 0.01 -0.06"}, "run_times": ["a search for a fragment's poses with the learned potential PET-MAD (70 atoms): 373 s on 16 vCPUs (AMD EPYC).", "relaxations with a learned potential, and not DFT (70 atoms): 17 s on one shared H100.", "rev-vdW-DF2 relaxation of a slab, 6 runs (64 to 70 atoms): 18 to 630 s each on 16 vCPUs (AMD EPYC, Intel Xeon).", "rev-vdW-DF2 single point on a slab, with a search for lower electronic states, 3 runs (64 to 70 atoms): 13 to 290 s each on 16 vCPUs (AMD EPYC).", "r²SCAN+rVV10 single point on a slab, with a search for lower electronic states, 2 runs (64 to 70 atoms): 79 to 87 s each on 16 vCPUs (AMD EPYC).", "optB88-vdW single point on a slab, with a search for lower electronic states, 2 runs (64 to 70 atoms): 30 to 34 s each on 16 vCPUs (AMD EPYC).", "RPBE single point on a slab, with a search for lower electronic states, 2 runs (64 to 70 atoms): 19 to 29 s each on 16 vCPUs (AMD EPYC).", "rev-vdW-DF2 force constants of an adsorbate by finite differences in the DFT code (70 atoms): 440 s on 16 vCPUs (AMD EPYC)."]}